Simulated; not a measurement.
{"property": "core-level binding energies and their shifts (XPS)", "surface": "Si₀.₅Ge₀.₅(100)-(2×1), with one Cl on each dimer atom", "species": "RuO4 (ruthenium tetroxide), adsorbed whole. 2 of its O are each bonded to 1 Si of the surface. Within the slab 1 Si–Si and 1 Si–Cl bonds opened and 1 Si–Cl bond formed.", "structure_from": "r²SCAN+rVV10 in our DFT code relaxed it, after a search with a learned potential. It's the lowest structure found in which the adsorbate stays whole, but the search also met a lower product of a reaction. In that functional it lies at -2.03 eV from the clean slab and the free adsorbate.", "series": ["Core levels after adsorption of compounds of Ru on Si₀.₅Ge₀.₅(100)-(2×1), with one Cl on each dimer atom, changing the ligands", "Core levels after adsorption of RuO4 on the Cl-ended (100) faces of Si and Ge, changing the share of Ge", "Core levels after adsorption of RuO4 on Si₀.₅Ge₀.₅(100), changing how the surface is ended"], "slab": "The slab was cut from the bulk crystal, with 7 atomic layers and an H-capped back. The lowest 2 layers and their H are held. Here its cell has 28 Si, 28 Ge, 16 H, 8 Cl, Ru and 4 O in all, on 1.22 nm², which makes 0.82 of the added species per nm². The alloy is one random arrangement, with each layer half Ge and every dimer Si–Ge, whereas Ge gathers at a real face.", "definition": "A binding energy is the energy that takes one electron out of that atom's core shell, with the other electrons relaxed and the nuclei held, as in the main line of an X-ray photoelectron spectrum (XPS). It counts from the clean face's vacuum level, with the substrate's own lines held where they are on the clean face, as spectra are aligned in practice. A measured spectrum counts from the sample's Fermi level, and so lies several eV lower, so it's the distances between the lines here, the substrate's included, that compare with one. A shift is this line less the other, so that a positive one is a higher binding energy. Its initial-state part is the change in the depth of the shell's Kohn–Sham level without a hole, and its final-state part is the rest, which is negative where the hole is better screened. Satellites, multiplets and vibrations are left out.", "method": "Plane-wave PAW DFT in VASP 6.6.1, in r²SCAN, HSE06 and PBEsol, all on that one structure, with a cutoff of 450 eV, real-space projectors, Gaussian smearing of 0.05 eV, a shifted 2×2 mesh, and the Coulomb kernel cut off across the vacuum. The PAW files are Si_GW, Ge_d, H, Cl_GW, Ru and O. Each energy is the difference of two self-consistent total energies, with and without the hole (ΔSCF). The hole is spherical and has no spin, and the rest of the core is frozen. The runs have no spin. The electron leaves the slab. Our own classical correction turns the thin slab, with a hole in every cell, into a thick solid with one hole. It treats the hole as a charge in a layered dielectric (after Komsa and Pasquarello, Phys. Rev. Lett. 110, 095505, 2013), whose permittivity is the slab's own answer to a field in r²SCAN. With a hole the bands' fillings are held, with few or no empty bands, so VASP's warnings of too few bands and of their order are expected. The energy is minimised until a step gains under 3 meV, or for at most 16 steps (twice, if those still gain over 30), in PBEsol from the ground state's orbitals, and then in each other functional from the last one's. That aims at the state which grows out of the ground state, though where the hole pulls an empty level down, electrons can drift into it. Ge's 3d shell is in the valence, so a hole in its 3p shell stands in for one in 3d. HSE06 took one point of that mesh, plus r²SCAN's change from there to the whole mesh. Charges are Bader's, from critic2, and count the hole's own. They're only a rough guide to a shift, since a hole makes its atom's basin swell, and the border between two atoms of one element moves easily. So a species' gain of Bader electrons overstates what the hole draws from the slab, most of all where its atom is bonded to the surface. A bond here is a distance within about 0.4 Å of the sum of two covalent radii.", "scale": "The calculation gives only differences, so each functional is made to match one measured line of each element, which no shift depends on: Ru 3d5/2 at 280 eV from the Fermi level in ruthenium (as given by the X-Ray Data Booklet), with HSE06 made to match r²SCAN on RuCp2 gas instead; O 1s at 539.9 eV in H2O gas (as given by Ozaki et al., 2016); Si 2p3/2 at 107.1 eV in SiH4 gas (our estimate from the 107.3 eV that Ozaki et al., 2016 give for Si 2p, which we take for the doublet's centre); Cl 2p3/2 at 207.39 eV in HCl gas (as given by Beach, 1985); Ge 3d5/2 at 36.85 eV in GeH4 gas (our estimate from the unresolved doublet's 36.9 eV in Perry and Jolly, 1973, on a later calibration). ", "known_errors": "Our lab check was on bare and ended faces of Si, Ge, diamond and SiC, small organic molecules on Si and Ge, and bare III–V faces. r²SCAN missed 31 measured shifts between two lines of one element in one sample by 0.12 eV on average, or 25% of their mean size (HSE06 by 0.12 eV and PBEsol by 0.14 eV), and by 0.6 at most, and had the right sign in 24 of the 25 of 0.2 eV or more. It missed 6 distances between lines of unlike elements by 0.17 eV on average, or 0.06% (HSE06 by 0.16 eV and PBEsol by 0.24 eV), and by 0.3 at most. In a change of those from one species or surface to another it missed by 0.23 eV, or 25% of the changes' mean size. That met our own marks. It had no case like this one, with such a species on this sort of substrate, so these values' errors may be larger. A transition metal's own line in a compound is less sure: r²SCAN missed 6 measured shifts of Ti, Cr, Fe and Co between gases by 0.45 eV on average, or 18% (HSE06 by 0.30 eV). The scale of Ru is set in a metallic crystal, and carries over to other materials less well. On such scales r²SCAN's binding energies of gases were off from measurements by -0.1 to +0.1 eV for Sn, -1.2 to -0.3 eV for Ti, -1.1 to -0.3 eV for Cr, +0.3 to +0.4 eV for Fe and +0.2 to +0.9 eV for Co (at most 0.3%), and no other element was tested. A distance between such a line and another element's has that error too, and shifts between like compounds should be surer. On the molecules by which we chose the PAW files, r²SCAN's shifts differed on average from those of all-electron PySCF, whose whole core relaxes, by 0.34 eV for Ru (5%; 3 molecules; 0.07 eV in the final-state part alone), 0.03 eV for O (2%; 8 molecules; 0.05 eV in the final-state part alone), 0.18 eV for Si (7%; 6 molecules; 0.11 eV in the final-state part alone), 0.09 eV for Cl (3%; 7 molecules; 0.03 eV in the final-state part alone) and 0.04 eV for Ge (1%; 5 molecules; 0.10 eV in the final-state part alone). In tests on a few insulators and semiconductors, a line moved by 0.03 eV on average and 0.16 at most with the holes twice as far apart, at the same coverage (21 holes, in PBEsol); by 0.03 eV on average and 0.10 at most with a thicker slab (9 holes, in PBEsol); by 0.01 eV on average and 0.08 at most with a finer k-mesh (15 holes, in PBEsol); by 0.03 eV on average and 0.13 at most with a cutoff of 600 eV and exact projectors (9 holes, in r²SCAN). Between our thin slabs of one compound, the distance of the substrate's own lines from each other varies by up to about 0.4 eV (0.7 in SrTiO₃). No shift of a surface species from a free molecule was checked against measurements, and such a one also has the error of the face's vacuum level. The lines are for this coverage, and include the field of the species in the other cells. In three PBEsol tests outside metals, a quarter of the coverage moved a line by 0.14 to 0.37 eV, or 14 to 27% of the species' change to the vacuum level. A line also depends on its structure: bonds 0.02 Å shorter moved one molecule's Hf 4f by 0.22 eV.", "substrate": {"about": "Its own lines are of a hole on one atom near the clean slab's middle, which is only 6 Å under its outermost atoms, moved by their initial-state shifts to the mean of that element's atoms there.", "binding_energy_eV": {"Si 2p3/2": {"r²SCAN": 105.31, "HSE06": 105.43, "PBEsol": 105.36}, "Ge 3d5/2": {"r²SCAN": 34.98, "HSE06": 35.11, "PBEsol": 34.96}}, "standard_deviation_of_those_atoms'_levels_in_r²SCAN_eV": {"Si": 0.14, "Ge": 0.1}, "electronic_permittivity_in_the_slab's_middle_in_r²SCAN": 12.7, "change_of_the_vacuum_level_from_the_clean_face's_in_r²SCAN_eV": 0.04}, "lines": [{"line": "Ru 3d5/2", "atom": "Ru1", "which_is": "Ru in RuO4, bonded to 4 O", "atoms_like_it_with_itself": 1, "bond_lengths_ang": {"O": [1.67, 1.67, 1.91, 1.91]}, "height_over_the_clean_face's_outermost_heavy_atom_ang": 1.5, "doubt": "Its energy was slow to settle, probably as electrons drifted into a level that the hole pulls down. So every functional's value may include some or all of that transfer, and a measured line may be split, or lie higher. The functionals differ by over 1 eV, which is far more than usual.", "binding_energy_eV": {"r²SCAN": 289.79, "HSE06": 290.31, "PBEsol": 289.1}, "shifts": [{"from": "free RuO4's Ru bonded to 4 O", "eV": {"r²SCAN": -5.86, "HSE06": -5.9, "PBEsol": -5.75}, "initial-state_part_in_r²SCAN_eV": -2.21, "final-state_part_in_r²SCAN_eV": -3.65}], "in_r²SCAN": {"bader_charge_without_and_with_the_hole_e": [1.89, 1.47], "species'_gain_of_bader_electrons_with_the_hole": 0.81, "correction_for_the_hole's_images_already_included_eV": 2.44}}, {"line": "O 1s", "atom": "O2", "which_is": "O in RuO4, bonded to Ru, and to Si of the surface", "atoms_like_it_with_itself": 2, "bond_lengths_ang": {"Ru": [1.91], "surface Si": [1.69]}, "height_over_the_clean_face's_outermost_heavy_atom_ang": -0.2, "doubt": "Its energy was slow to settle, probably as electrons drifted into a level that the hole pulls down. So every functional's value may include some or all of that transfer, and a measured line may be split, or lie higher. ", "binding_energy_eV": {"r²SCAN": 536.58, "HSE06": 536.6, "PBEsol": 536.68}, "shifts": [{"from": "free RuO4's O bonded to Ru", "eV": {"r²SCAN": -2.74, "HSE06": -2.77, "PBEsol": -2.73}, "initial-state_part_in_r²SCAN_eV": -0.93, "final-state_part_in_r²SCAN_eV": -1.81}], "in_r²SCAN": {"bader_charge_without_and_with_the_hole_e": [-1.19, -0.77], "species'_gain_of_bader_electrons_with_the_hole": 0.31, "range_of_the_like_atoms'_initial-state_shifts_from_this_one_eV": [0.0, 0.08], "correction_for_the_hole's_images_already_included_eV": 2.7}}, {"line": "O 1s", "atom": "O3", "which_is": "O in RuO4, bonded to Ru", "atoms_like_it_with_itself": 2, "bond_lengths_ang": {"Ru": [1.67]}, "height_over_the_clean_face's_outermost_heavy_atom_ang": 2.3, "doubt": "Its energy was slow to settle, probably as electrons drifted into a level that the hole pulls down. So every functional's value may include some or all of that transfer, and a measured line may be split, or lie higher. ", "binding_energy_eV": {"r²SCAN": 536.03, "HSE06": 536.16, "PBEsol": 536.06}, "shifts": [{"from": "free RuO4's O bonded to Ru", "eV": {"r²SCAN": -3.29, "HSE06": -3.23, "PBEsol": -3.36}, "initial-state_part_in_r²SCAN_eV": -0.13, "final-state_part_in_r²SCAN_eV": -3.16}], "in_r²SCAN": {"bader_charge_without_and_with_the_hole_e": [-0.57, -0.43], "species'_gain_of_bader_electrons_with_the_hole": 0.68, "correction_for_the_hole's_images_already_included_eV": 2.57}}, {"line": "Si 2p3/2", "atom": "Si4", "which_is": "surface Si bonded to 2 Ge, and to 2 O of the species", "atoms_like_it_with_itself": 1, "bond_lengths_ang": {"Ge": [2.43, 2.47], "species O": [1.68, 1.69]}, "height_over_the_clean_face's_outermost_heavy_atom_ang": -1.2, "binding_energy_eV": {"r²SCAN": 106.55, "HSE06": 106.69, "PBEsol": 106.45}, "shifts": [{"from": "the substrate's own line", "eV": {"r²SCAN": 1.24, "HSE06": 1.26, "PBEsol": 1.08}, "initial-state_part_in_r²SCAN_eV": 0.74, "final-state_part_in_r²SCAN_eV": 0.5}], "in_r²SCAN": {"bader_charge_without_and_with_the_hole_e": [1.8, 1.33], "correction_for_the_hole's_images_already_included_eV": 2.55}}, {"line": "Cl 2p3/2", "atom": "Cl5", "which_is": "surface Cl bonded to Si", "atoms_like_it_with_itself": 1, "bond_lengths_ang": {"Si": [2.11]}, "height_over_the_clean_face's_outermost_heavy_atom_ang": -1.9, "binding_energy_eV": {"r²SCAN": 204.93, "HSE06": 204.95, "PBEsol": 204.85}, "in_r²SCAN": {"bader_charge_without_and_with_the_hole_e": [-0.73, -0.09], "correction_for_the_hole's_images_already_included_eV": 2.47}}, {"line": "Si 2p3/2", "atom": "Si6", "which_is": "surface Si bonded to Cl, 2 Si and Ge", "atoms_like_it_with_itself": 1, "bond_lengths_ang": {"Cl": [2.11], "Si": [2.34, 2.39], "Ge": [2.4]}, "height_over_the_clean_face's_outermost_heavy_atom_ang": -3.4, "binding_energy_eV": {"r²SCAN": 106.09, "HSE06": 106.24, "PBEsol": 106.05}, "shifts": [{"from": "the substrate's own line", "eV": {"r²SCAN": 0.78, "HSE06": 0.81, "PBEsol": 0.69}, "initial-state_part_in_r²SCAN_eV": 0.6, "final-state_part_in_r²SCAN_eV": 0.18}], "in_r²SCAN": {"bader_charge_without_and_with_the_hole_e": [0.53, -0.39], "correction_for_the_hole's_images_already_included_eV": 2.42}}], "agreement_of_the_functionals": {"shifts_whose_sign_they_agree_on": 5, "shifts_whose_sign_they_disagree_on": 0, "their_mean_span": "0.12 eV, or 4% of the shifts' mean size"}, "clean_face's_top_atoms'_binding_energies_in_r²SCAN_eV": ["Cl bonded to Ge, 0.1 Å deep: 204.16", "Si bonded to Cl and 3 Ge, 2.0 Å deep: 106.12", "Cl bonded to Si, 0.1 Å deep: 204.76", "Si bonded to Cl, Si and 2 Ge, 2.1 Å deep: 106.08", "Si bonded to Cl, 2 Si and Ge, 2.1 Å deep: 106.07"], "structure": {"about": "In Å, with z along the outward normal. The atoms with lines are numbered, and the rest of the species and the slab's nearest atoms follow.", "cell_ang": [[11.067, 0.0, 0.0], [0.0, 11.067, 0.0], [0.0, 0.0, 24.0]], "atoms": ["Ru1 0.00 0.00 0.00", "O2 -0.10 -0.86 -1.70", "O3 1.36 -0.46 0.84", "Si4 0.35 0.48 -2.64", "Cl5 0.15 3.14 -3.35", "Si6 1.54 3.50 -4.88", "O 0.39 1.40 -1.24", "O -1.51 0.24 0.66", "Si 0.08 4.79 -6.16", "Si 2.70 1.88 -6.20", "Ge 3.42 4.21 -3.57", "Ge 2.44 -0.48 -3.43", "Ge -1.24 0.35 -4.52", "Ge -2.32 -1.59 -3.53", "Si -0.50 -3.26 -3.48", "Cl -3.22 -1.02 -1.64", "Cl 0.00 -4.02 -1.65", "Cl 3.38 -1.31 -1.66", "Cl 2.79 4.67 -1.56", "Ge 1.36 -2.29 -4.68"]}, "run_times": ["the ground state of a slab in VASP, in PBEsol and then r²SCAN, with its answer to a field (85 atoms): 936 s on 16 vCPUs (AMD EPYC).", "the ground state of a slab in VASP, in PBEsol and then r²SCAN and then HSE06 (85 atoms): 2,295 s on 16 vCPUs (Intel Xeon).", "a core hole of a slab in VASP, in PBEsol and then r²SCAN, 6 runs (85 atoms): 422 to 760 s each on 16 vCPUs (AMD EPYC, Intel Xeon).", "a core hole of a slab in VASP, in PBEsol and then r²SCAN and then HSE06, 6 runs (85 atoms): 920 to 2,507 s each on 16 vCPUs (AMD EPYC)."]}